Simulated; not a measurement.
{"formula": "Rb2TaBr4Cl2", "space_group": "C2/m", "property": "effective masses", "method": {"name": "r²SCAN+rVV10 without spin–orbit coupling or phonons, as the bare bands' conductivity masses, averaged over each edge's carriers at 300 K", "program": "The DFT code and BoltzTraP2 26.3.1"}, "notes": ["A carrier's mass is the harmonic mean over directions.", "The distance to the next band is the least at one k-point, among the states within 0.1 eV of the edge.", "The masses are averaged over magnetic domains.", "Spin–orbit coupling on its heavy atoms can change the masses markedly.", "The moments are held in their order, which a real crystal may have lost at 300 K. Another order, even of nearly the same energy, can halve or double a heavy mass.", "Values are capped at 50 mₑ. A heavier mass is only rough, and the interpolation's noise can make it far too light.", "The remaining notes are on the crystal's structure and ground state.", "Without a U, the gap in r²SCAN+rVV10 of a compound with moments on an open d shell can be several times too narrow.", "The magnetic orders were compared without spin–orbit coupling, which is strong on Ta, and can change which is lowest.", "r²SCAN+rVV10 can choose the wrong magnetic order, or give one to a crystal that really has none."], "caution": "Some of these results are doubtful; see the notes after them.", "structure": {"cell": {"a": 12.108, "b": 7.486, "c": 6.042, "beta": 94.01}, "sites": [["Rb", "4i", 0.3429, 0, 0.7276], ["Ta", "2a", 0, 0, 0], ["Br", "8j", 0.0973, 0.2481, 0.7838], ["Cl", "4i", 0.1497, 0, 0.2704]], "relaxed_in": "r²SCAN+rVV10", "starting_structure": "a calculated one from the Alexandria database"}, "values": {"electron_mass_mₑ": 4.3, "electron_masses_by_direction_mₑ": {"at 10° from a": 2.7, "at 10° from the normal to the ab plane": 5.2, "along b": 7.3}, "electron_density_of_states_mass_mₑ": 4.5, "effective_density_of_conduction_states_at_300_K_per_cm3": 2.4e+20, "distance_to_the_next_conduction_band_of_its_spin_eV": 0.06, "hole_mass_mₑ": 16, "hole_masses_by_direction_mₑ": {"along b": 7.6, "at 13° from c": 25, "at 13° from the normal to the bc plane": "over 50"}, "hole_density_of_states_mass_mₑ": 12, "effective_density_of_valence_states_at_300_K_per_cm3": 1.1e+21, "distance_to_the_next_valence_band_of_its_spin_eV": 2.15}, "ground_state": {"method": "r²SCAN+rVV10", "program": "dft", "energy_above_hull_meV_per_atom": 11, "magnetic_order": "antiferromagnetic"}, "notes_on_the_results": {"notes": ["Holes: 7.57 mₑ along b, 25.1 at 13° from c and 95 at 13° from the normal to the bc plane, with a harmonic mean of 16.4. Their density-of-states mass, with all bands and valleys, is 12.5 mₑ. At the edge's own wavevector, the next band of its spin lies 2.41 eV lower. Among the states within 0.1 eV of the edge, that vertical distance falls to about 2.15 eV.", "The gap of these bands, 0.62 eV, is well under HSE06's, 1.53, so their edges may be other states than the real ones, or have other shapes.", "The magnetic cell is twice as large as the crystal's primitive cell. That folds the bands, so the next band can be the same one, brought from another wavevector."], "on_the_method": {"known_error": "We have no test on magnets or on bands as narrow as its electrons' and holes', whose masses depend strongly on the functional, and whose real carriers often hop as small polarons."}}, "run_times": {"this_property": ["r²SCAN+rVV10 single point with band energies, 5 runs (18 atoms, 108 k-points, spin-polarised): from 54 s (bands at 1 k-point) to 2.5 min (bands at 320 k-points) on 16 vCPUs (Intel Xeon), summing to 8.1 min.", "BoltzTraP2, band interpolation and Boltzmann transport (18 atoms, 8 bands, 310 irreducible k-points): 2 s on 4 vCPUs (AMD EPYC).", "Together these used 2.2 vCPU-hours."]}}